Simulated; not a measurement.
{"formula": "Al(OH)2Br·2H2O", "space_group": "C2/c", "property": "dielectric response", "method": {"name": "r²SCAN perturbation theory for the field, and r²SCAN+rVV10 finite displacements for the vibrations, at 0 K", "program": "dft"}, "notes": ["Harmonic stretches of bonds to H lie several per cent above the real ones.", "Any group that turns in the real crystal, and would add to the static permittivity, is held here in one orientation.", "The indices and the reflectance, at normal incidence, hold well below the gap and above the vibrations, and the polarisability is by Clausius and Mossotti's relation. A single permittivity is a mean over directions, and the single index and the reflectance follow from the mean electronic permittivity. The principal indices are listed lowest first, and the birefringence is their spread.", "Tensors have x along a and y in the plane of a and b, and a Born tensor is that of the atom at its site's listed position, with a row for each direction of the field. An element's sites are numbered in the structure's order.", "The listed frequencies are harmonic, at Γ and transverse, with each degenerate set given once. Stability away from Γ wasn't calculated.", "The remaining notes are on the crystal's structure and ground state.", "The gap in r²SCAN+rVV10 is typically 20 to 30% too narrow, by our tests."], "caution": "Some of these results are doubtful; see the notes after them.", "values": {"static_permittivity": 4.91, "electronic_permittivity": 2.44, "ionic_permittivity": 2.47, "refractive_index": 1.56, "principal_refractive_indices": [1.542, 1.544, 1.6], "birefringence": 0.058, "reflectance_below_the_gap": 0.048, "electronic_polarisability_Å3_per_formula_unit": 9.98, "static_permittivity_tensor": [[5.05, 0, -0.17], [0, 5.3, 0], [-0.17, 0, 4.37]], "electronic_permittivity_tensor": [[2.52, 0, 0.07], [0, 2.38, 0], [0.07, 0, 2.42]], "born_charges_e": [{"site": "Al", "mean": 2.94, "tensor": [[2.96, 0, -0.13], [0, 2.95, 0], [-0.29, 0, 2.91]]}, {"site": "O1", "mean": -1.46, "tensor": [[-1.38, -0.25, -0.06], [-0.27, -1.34, -0.06], [-0.05, -0.08, -1.67]]}, {"site": "O2", "mean": -1.19, "tensor": [[-1.37, -0.11, -0.08], [-0.14, -1.25, 0.22], [-0.02, 0.26, -0.95]]}, {"site": "H1", "mean": 0.61, "tensor": [[0.28, -0.02, 0.01], [-0.03, 0.81, -0.45], [0.02, -0.45, 0.73]]}, {"site": "H2", "mean": 0.54, "tensor": [[0.48, 0.13, 0.22], [0.14, 0.47, 0.23], [0.23, 0.22, 0.67]]}, {"site": "H3", "mean": 0.6, "tensor": [[1.15, -0.06, 0.04], [0.03, 0.33, 0.05], [0.04, 0.05, 0.32]]}, {"site": "Br", "mean": -1.14, "tensor": [[-1.3, 0, -0.12], [0, -0.98, 0], [-0.14, 0, -1.13]]}], "infrared_active_frequencies_cm-1": [90, 91, 101, 153, 189, 217, 281, 310, 312, 386, 397, 424, 447, 485, 527, 538, 553, 590, 610, 629, 663, 762, 791, 938, 966, 1629, 1644, 3411, 3442, 3493, 3548, 3717, 3737], "permittivity_that_each_adds": [0.16, 0.2, 0.21, 0.46, 0.07, 0.0, 0.12, 0.22, 0.13, 0.0, 0.04, 0.02, 0.13, 0.03, 0.09, 0.01, 0.12, 0.09, 0.19, 0.01, 0.0, 0.0, 0.02, 0.05, 0.01, 0.02, 0.0, 0.02, 0.02, 0.03, 0.0, 0.01, 0.0], "other_optical_frequencies_cm-1": [23, 67, 91, 119, 189, 197, 217, 222, 263, 272, 326, 358, 375, 403, 406, 426, 465, 500, 519, 573, 638, 647, 700, 704, 713, 749, 922, 951, 1644, 1654, 3417, 3438, 3498, 3528, 3708, 3741], "highest_polar_longitudinal_frequency_cm-1": 3756}, "structure": {"cell": {"a": 9.068, "b": 13.168, "c": 5.142, "beta": 122.93}, "sites": [["Al", "4e", 0, 0.0502, 0.25], ["O", "8f", 0.1312, 0.0403, 0.6764], ["O", "8f", 0.1448, 0.1639, 0.2708], ["H", "8f", 0.0902, 0.2162, 0.1094], ["H", "8f", 0.2386, 0.0741, 0.8271], ["H", "8f", 0.2576, 0.1493, 0.2962], ["Br", "4e", 0, 0.6553, 0.25]], "relaxed_in": "r²SCAN+rVV10", "starting_structure": "a measured one from the Crystallography Open Database"}, "ground_state": {"method": "r²SCAN+rVV10", "program": "dft", "energy_above_hull_meV_per_atom": 3, "magnetic_order": "none"}, "notes_on_the_results": {"notes": ["Of the 2.47 that the ions add to the mean permittivity, 0.46 comes from the vibration at 153 cm⁻¹ (kinetic energy 58% O, 26% Br and 11% Al), 0.22 from that at 310 cm⁻¹ (74% O, 14% H and 12% Al) and 0.21 from that at 101 cm⁻¹ (48% O and 40% Br). The lowest vibration that adds 0.1 or more is at 90 cm⁻¹ (41% Br, 40% O and 17% Al), and adds 0.16. The polar vibrations' mean frequency, weighted by what each adds and taken over inverse squares, is 163 cm⁻¹.", "The lowest optical vibration's kinetic energy is 71% Br and 24% O, and the highest one's 94% H.", "The lowest vibration at Γ, at 23 cm⁻¹, is too near zero to tell whether the crystal would distort.", "The structure's symmetry forbids piezoelectricity."], "on_the_method": {"known_error": "In our tests against measurements, in r²SCAN, electronic permittivities of main-group and closed-shell compounds were typically 4% too high (65 crystals), and static ones under 20 were 4% off (85, mostly measured at room temperature), but no tested crystal was molecular or hydrogen-bonded."}}, "run_times": {"this_property": ["r²SCAN+rVV10 finite-difference Γ-point phonons with their ground state (24 atoms, 45 k-points): 3.1 min on 16 vCPUs (Intel Xeon).", "r²SCAN DFPT permittivity and Born charges with their ground state (24 atoms, 45 k-points, further k-points of its own for the field's response): 10 s on 16 vCPUs (AMD EPYC).", "Together these used 52 vCPU-minutes."]}}